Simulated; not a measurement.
{"formula": "Ni6CuAl3", "space_group": "P2_1/m", "property": "Bader charges", "method": {"name": "r²SCAN, with Bader's analysis of the density", "program": "our DFT code", "known_error": "In our tests on over 100 crystals, our DFT code's and VASP's mean charges of an element differed by 0.01 e in the median, and by about 0.3 e at most, in perchlorates, where our DFT code's match a calculation with all the electrons."}, "notes": ["Sites are numbered by element in the order of the structure's list, and are given only where an element's atoms differ by 0.05 e or more.", "A Bader charge is not an oxidation state: in a salt it's usually smaller, and in an alloy it also counts how the atoms share the space.", "Our own script averages the atoms' charges, and gives any maximum of the density on a bond between two like atoms of a non-metal or metalloid to those atoms.", "Electrons between the atoms, as in an electride, count as an atom's unless the density has a maximum there."], "values": {"mean_charges_e": {"Ni": -0.94, "Cu": -0.16, "Al": 1.93}, "charges_of_unlike_sites_e": {"Ni1": -0.52, "Ni2": -1.06, "Ni3": -0.93, "Ni4": -0.89, "Ni5": -1.36, "Ni6": -0.86, "Al1": 1.96, "Al2": 1.89, "Al3": 1.93}, "mean_basin_volumes_Å3": {"Ni": 14.1, "Cu": 11.4, "Al": 5.5}}, "structure": {"cell": {"a": 6.705, "b": 4.093, "c": 8.862, "beta": 112.1}, "sites": [["Ni", "2e", 0.0149, 0.25, 0.1757], ["Ni", "2e", 0.017, 0.25, 0.6826], ["Ni", "2e", 0.2162, 0.25, 0.4757], ["Ni", "2e", 0.4178, 0.25, 0.279], ["Ni", "2e", 0.6158, 0.25, 0.0764], ["Ni", "2e", 0.8105, 0.25, 0.8686], ["Cu", "2e", 0.6136, 0.25, 0.5732], ["Al", "2e", 0.2061, 0.25, 0.9841], ["Al", "2e", 0.4245, 0.25, 0.7776], ["Al", "2e", 0.8295, 0.25, 0.3833]], "relaxed_in": "r²SCAN", "starting_structure": "a calculated one from the Alexandria database"}, "ground_state": {"method": "r²SCAN", "program": "our DFT code", "energy_above_hull_meV_per_atom": 51, "magnetic_order": "none"}, "run_times": {"this_property": ["Our DFT code, r²SCAN single point with Bader charges (20 atoms, 378 k-points): 50 s on 16 vCPUs (Intel Xeon)."]}}